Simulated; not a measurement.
{"formula": "Ca2Pd3CuAl4", "space_group": "P-4m2", "property": "optical response and colour of a metal", "method": {"name": "r²SCAN", "program": "dft", "known_error": "In our tests on 21 metals, its reflectance near 633 nm missed the measured one by 4 percentage points in the median, but by 19 to 28 in copper, TiN and AuAl₂, and in an earlier test by 38 in VN."}, "notes": ["The spectrum is that of independent particles, without local fields or spin–orbit coupling. The free electrons' damping isn't calculated, but taken as 0.1 eV. The transitions between bands are smeared by 0.1 eV, and their lifetimes, which would smooth peaks and dips, are left out.", "A reflectance is a flat surface's at normal incidence, and the colour is that of its mirror reflection in daylight. They and ε are means over polarisations. The film is free-standing and has that mean ε, and the sunlight is AM1.5G. The sphere is far smaller than the wavelength, and a value for a range is a mean over photon energy.", "The lowest plasmon is taken as the first energy at which ε₁ rises through zero with an ε₂ under 2, or under 5 if that zero is sharp. The strongest peak of energy loss can lie far higher. Over 8 eV ε₁ often grazes zero, so the plasmon can be many eV wide, and another zero could have counted. Its energy hasn't been tested against measurement."], "values": {"unscreened_plasma_energy_of_free_electrons_eV": 5.32, "least_unscreened_plasma_energy_over_polarisations_eV": 4.27, "polarisation_of_plasmon_and_onset": "across c", "lowest_plasmon_eV": 12.43, "interband_onset_eV": null, "reflectance_percent": {"450 nm": 68, "550 nm": 73, "633 nm": 74, "650 nm": 77}, "permittivity_at_633_nm": {"ε1": -13, "ε2": 9.2}, "interband_ε2": {"0.5 eV": 123, "0.75 eV": 69, "1 eV": 38, "1.25 eV": 25, "1.5 eV": 16, "2 eV": 9.1, "3 eV": 3.8, "5 eV": 5.7}, "plasmonic_quality_−ε1/ε2_at_633_nm": 1.4, "colour_CIELAB": {"L*": 88, "a*": -3, "b*": 4, "C*": 5}, "sunlight_absorbed_by_an_opaque_piece_percent": 23, "daylight_through_a_10_nm_film_percent": 38, "width_of_hyperbolic_range_eV": 0.0, "absorption_of_a_small_sphere_in_water_um2_per_um3": {"400 to 700 nm": 34, "700 to 1350 nm": 2.7}, "mean_interband_ε2_from_800_to_2500_nm": 47}, "structure": {"cell": {"a": 4.331, "c": 9.969}, "sites": [["Ca", "2g", 0, 0.5, 0.2417], ["Pd", "1a", 0, 0, 0], ["Pd", "2g", 0, 0.5, 0.6325], ["Cu", "1b", 0.5, 0.5, 0], ["Al", "1c", 0.5, 0.5, 0.5], ["Al", "1d", 0, 0, 0.5], ["Al", "2g", 0, 0.5, 0.8817]], "relaxed_in": "r²SCAN", "starting_structure": "a calculated one from the Alexandria database"}, "ground_state": {"method": "r²SCAN", "program": "dft", "energy_above_hull_meV_per_atom": 52, "magnetic_order": "none"}, "notes_on_the_results": {"notes": ["The free electrons' plasma energy is 5.32 eV (5.8 across c and 4.3 along c). The plasmon is given for light polarised across c, where the crystal conducts best. That polarisation's ε₁ first rises through zero at 4.34 eV, but with an ε₂ of 4.4 that is too damped to count as a plasmon. With such a loss a zero counts only if its width is under a fifth of its energy, and this one's width is 4.12 eV. The lowest zero that is sharp, or has little loss, is the plasmon at 12.43 eV.", "Up to 8 eV, the mean ε₂ of the transitions between bands has a local peak of 5.8 at 4.9 eV. For light polarised across c, the ε₂ of the transitions between bands is already over 1 at 0.3 eV, the lowest energy that is looked at, so no onset is given. A clear window, in which it stays under 1 just above the plasmon, is looked for only where the plasmon lies under 5 eV.", "At 633 nm, depending on the polarisation, it reflects 71% across c and 80% along c, a contrast of 9 points.", "Between 0.5 and 5 eV, a small sphere of it in water absorbs with its most prominent peak at 3.05 eV, where its cross-section for each volume is 86 μm² per μm³ and ε is −3.4 + 3.0i. The sphere's plasmon needs ε₁ near −3.5 and a small ε₂.", "From 4.34 eV to 4.88 eV, ε₁ is negative for one polarisation and positive for another, and that is the widest of several such stretches. But to count as hyperbolic it has to be larger in size than ε₂ in both, and no such range is 0.05 eV wide. Within that stretch it comes nearest at 4.73 eV, where ε is 0.40 + 5.3i across c and −0.45 + 6.0i along c."]}, "run_times": {"this_property": ["r²SCAN single point with independent-particle optics (10 atoms, 294 k-points, 147-point k-mesh for the optics, 137 bands, k·p interpolation between the k-points): 2.0 min on 4 vCPUs (Intel Xeon)."]}}